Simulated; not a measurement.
{"step": "Al(CH3)F* → Al(CH3)* + F*", "face": "CoAl(110)", "about": "Part of a network of reactions for the thermal atomic layer deposition of CoAl on itself. The slab was cut from the crystal at rev-vdW-DF2's lattice (a = 2.839 Å), and is 6.2 Å thick, with its lowest 50% of atoms held and Al and Co outermost. It's the face that NiAl and RhAl have lowest in rev-vdW-DF2, and its surface energy is 5% above that of CoAl's own lowest, (210), at the middle of the film's range of chemical potentials. In rev-vdW-DF2's tests of this slab with Cl, CO and an adatom, a finer k-mesh than the energies' moved an energy of adsorption by up to 0.02 eV (0.8%), a wider cell (where the site was the same) by 0.006 eV (0.3%), and more held layers by 0.04 eV (1.9%), where the percentages are of those energies' mean size. The clean slab has no moment in rev-vdW-DF2, but r²SCAN+rVV10 has a magnetic state that is 41 meV an atom lower, which isn't used.", "method": "Plane-wave PAW DFT in our DFT code. rev-vdW-DF2 made the structures and vibrations, from starts that learned potentials proposed, and r²SCAN+rVV10, optB88-vdW and RPBE are single points on those structures. optB88-vdW is close kin to rev-vdW-DF2, so their agreement shows little, and RPBE has no dispersion, so it binds large fragments too weakly. A star marks what is adsorbed. Each fragment is alone in its cell on a clean face, where a film that grows is crowded and rough. Energies are electronic, with no zero-point energy unless they say so. The slab is Al32Co32, with its lowest 32 atoms held, in a cell of 0.91 nm² by 22.5 Å, with a dipole correction. Its k-mesh is 2×2 shifted for structures and 3×3 shifted for energies, which are extrapolated from a Gaussian smearing of 0.2 eV. Each energy had a search for lower electronic states. rev-vdW-DF2's also tested for a magnet, and the other methods have spin only where it found one. Wavenumbers are with the slab held still, so by the reduced mass the stretch of a bond to one of its atoms is too low, by up to about half where that atom is much the lighter. Reactants and products are each at their lowest found, and apart, from runs that aren't among those timed here. Atoms count as bonded within 1.22 times the sum of their covalent radii plus 0.1 Å, and hollows of different stacking aren't told apart.", "search": "The learned potential PET-MAD began 18 scans and 40 guesses with the bonds half made, and refined the lowest, which it also tried at 24 other places. Another learned potential climbed from 32 copies of the lowest tops. DFT tried 2 of the lowest paths, and a lower one may exist. Moves between sites and conformers are taken to be faster than the step. One calculator jumped between all these structures, which is the likely cause of any warning on its trajectory's energy.", "known_errors": ["Against 15 barriers of small molecules on Ru, Rh, Ir and NiAl, derived from measurements (three are those of functionals that match molecular beams, one of them RPBE), the mean absolute error was 0.41 eV (46% of the mean size) in rev-vdW-DF2, 0.50 (55%) in r²SCAN+rVV10, 0.35 (39%) in optB88-vdW and 0.16 (18%) in RPBE. On average rev-vdW-DF2 put the 7 from the gas 0.56 eV (77%) too low, the 5 splittings on the surface 0.29 eV (31%) too low and the 3 recombinations 0.28 eV (22%) too high. In rev-vdW-DF2, 29 differences between them of over 0.2 eV (0.87 on average) were 58% off, and 86% had the right sign. So rev-vdW-DF2 missed our pass mark (0.2 eV and 25%, with differences under 50% off and 85% right in sign). RPBE met it. Trends between faces are barely tested. No measured case had a halogen, a precursor or a large ligand, or was on Mo or a silicide.", "In all 26 whole reactions that were checked against tabulated enthalpies (of metal halides, carbonyls and RuO₄), all four methods put the way from the gaseous precursor to the film too far uphill, by a mean 1.6 to 1.9 eV a molecule (47% to 57% of the mean size). Their spread doesn't show this error, and how it's shared among the steps is unknown.", "A random 162 steps were searched again on PET-MAD alone, about three times as hard and from another seed. In rev-vdW-DF2 its top was over 0.1 eV lower (about 14% of a typical barrier) in 24, and that much higher in 11. Only 10 of the lower ones were converged saddles that lead to the products, and those were at most 0.5 eV lower.", "As a test of the program alone, VASP made r²SCAN+rVV10 single points on the same structures for 1099 steps of smaller fragments without spin. Its barriers differed from our DFT code's by a mean 0.004 eV (0.6% of their mean size), and by at most 0.03."], "outcome": "The top is a saddle that was converged on DFT's forces, with a negative curvature along its mode. DFT relaxations from its two sides gave the structures before and after it. Those could stop at 0.05 eV/Å, so either may be a shelf and no true minimum.", "top_above_the_reactants_eV": {"rev-vdW-DF2": 0.6, "r²SCAN+rVV10": 0.51, "optB88-vdW": 0.61, "RPBE": 0.62, "range": "0.11 eV, 19% of their mean size (0.10 eV without RPBE)"}, "reaction_energy_eV": {"rev-vdW-DF2": 0.53, "r²SCAN+rVV10": 0.39, "optB88-vdW": 0.55, "RPBE": 0.57, "range": "0.18 eV, 35% of their mean size (0.16 eV without RPBE)", "signs": "agree"}, "rates": {"about": "By transition-state theory, at kT/h over the highest in free energy of the top and the two sides, with no tunnelling, diffusion or count of equivalent paths. Where two fragments meet, a constant is per site, and is to be multiplied by both coverages. The adsorbate's atoms vibrate harmonically on a rigid slab, with imaginary modes and those under 50 cm⁻¹ raised to that, which understates the entropy of what is loosely bound.", "°C": [200, 300, 400], "forward": {"rev-vdW-DF2_zero_point_change_to_the_top_eV": -0.02, "rev-vdW-DF2_prefactor_over_the_top_at_300_°C_per_s": "5.6e+12", "log10_rate_constant_per_s": {"rev-vdW-DF2": [6.5, 7.7, 8.4], "r²SCAN+rVV10": [7.5, 8.4, 9.1], "optB88-vdW": [6.4, 7.5, 8.3], "RPBE": [6.3, 7.5, 8.3], "range": [1.2, 0.9, 0.8], "range_without_RPBE": [1.1, 0.9, 0.8]}}, "backward": {"rev-vdW-DF2_zero_point_change_to_the_top_eV": -0.01, "rev-vdW-DF2_prefactor_over_the_top_at_300_°C_per_s": "3.6e+12", "log10_rate_constant_per_s": {"rev-vdW-DF2": [11.9, 12.1, 12.1], "r²SCAN+rVV10": [11.3, 11.5, 11.7], "optB88-vdW": [12.0, 12.1, 12.2], "RPBE": [12.1, 12.2, 12.3], "range": [0.8, 0.7, 0.6], "range_without_RPBE": [0.7, 0.6, 0.5]}}}, "in_rev-vdW-DF2": {"apart": {"Al(CH3)F*": "Al to 2 Al and 2 Co; F to 1 Al", "Al(CH3)*": "Al to 2 Al and 2 Co", "F*": "F to 1 Al and 1 Co"}, "along_the_path": {"before": {"eV_against_the_top_on_the_structures_mesh": -0.6, "parting_Al1–F6_Å": 1.82, "bonded": "Al to 2 Al and 2 Co; F to 1 Al"}, "top": {"eV_against_the_top_on_the_structures_mesh": 0.0, "parting_Al1–F6_Å": 2.72, "bonded": "Al to 2 Al and 2 Co; F to 1 Al"}, "after": {"eV_against_the_top_on_the_structures_mesh": -0.02, "parting_Al1–F6_Å": 3.05, "bonded": "Al to 2 Al and 2 Co; F to 1 Al and 1 Co"}}, "at_the_top": {"bonds_to_the_slab_Å": {"Al1–Co(s)": [2.37, 2.43], "Al1–Al(s)": [2.71, 2.8], "F6–Al(s)": [1.79]}, "own_bonds_Å": {"Al1–C2": 1.95, "C2–H3": 1.1, "C2–H4": 1.1, "C2–H5": 1.1}, "bader_charge_e": 0.09, "bader_charges_e": {"Al1": 1.66, "C2": -0.74, "H3": 0.01, "H4": 0.02, "H5": 0.02, "F6": -0.88}, "work_function_eV": {"clean": 5.0, "with_it": 4.87}, "d_band_centre_of_the_bonded_atoms_when_clean_eV": -0.72, "largest_move_of_a_slab_atom_Å": 0.12, "wavenumbers_cm-1": "122i 52 76 79 97 121 180 241 438 628 634 651 1166 1391 1394 2937 3018 3020", "structure_Å": "Al1 0.00 0.00 1.79; C2 -0.04 0.04 3.74; H3 -0.83 0.71 4.10; H4 0.93 0.40 4.13; H5 -0.22 -0.96 4.14; F6 2.39 -1.28 1.56; Al(s) 1.58 -1.26 -0.03; Al(s) -1.77 1.14 -0.07; Co(s) -0.88 -1.19 -0.14; Co(s) 0.72 1.09 -0.19"}}, "run_times": ["a search for a fragment's poses with the learned potential PET-MAD (70 atoms): 313 s on 16 vCPUs (AMD EPYC).", "a search for a step's saddles with the learned potential PET-MAD (70 atoms): 966 s on 16 vCPUs (Intel Xeon).", "rev-vdW-DF2 search for a saddle and its ends in our DFT code, with the learned potential PET-MAD choosing the steps (70 atoms): 288 s on 16 vCPUs (AMD EPYC).", "rev-vdW-DF2 relaxation of a slab in our DFT code (64 atoms): 17 s on 16 vCPUs (AMD EPYC).", "rev-vdW-DF2 single point on a slab in our DFT code, with a search for lower electronic states, 3 runs (64 to 70 atoms): 11 to 323 s each on 16 vCPUs (AMD EPYC).", "r²SCAN+rVV10 single point on a slab in our DFT code, with a search for lower electronic states, 2 runs (64 to 70 atoms): 62 to 186 s each on 16 vCPUs (AMD EPYC, Intel Xeon).", "optB88-vdW single point on a slab in our DFT code, with a search for lower electronic states, 2 runs (64 to 70 atoms): 23 to 84 s each on 16 vCPUs (AMD EPYC, Intel Xeon).", "RPBE single point on a slab in our DFT code, with a search for lower electronic states, 2 runs (64 to 70 atoms): 15 to 31 s each on 16 vCPUs (AMD EPYC, Intel Xeon).", "searches for saddles and their ends with a learned potential, and not DFT (70 atoms): 5 s on one shared H100.", "rev-vdW-DF2 force constants of an adsorbate by finite differences in our DFT code (70 atoms): 854 s on 16 vCPUs (Intel Xeon)."]}